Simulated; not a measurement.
{"material": "amorphous Ca₀.₈Al₀.₂O₁.₁ on SiGe", "family": "amorphous insulators on silicon, germanium and other cubic channels", "design": {"channel": "SiGe", "host": "Ca", "guest": "Al", "share": 0.2, "nitrogen": 0}, "what": "one cell of amorphous Ca₀.₈Al₀.₂O₁.₁", "formula": "Al10Ca40O55", "method": "Quenched from the melt with the learned potential PET-MAD, which also gave the vibrations, and relaxed with its cell in r²SCAN (our DFT code). The gap with vibrations is from one snapshot, so its difference from the gap at rest is noisy. A gap is at Γ. It passes over one filled level for every 20 anions, and up to as many empty ones that are spread over fewer than ten atoms. Our DFT code is version 0.2.0, and VASP is version 6.6.1, in our patched build r10. PET-MAD gives forces in two ways, as the gradient of its energy and by a quicker direct prediction, which needn't agree with it. This cell was quenched with the gradient, and the glasses in the method's own check against measurements with the direct forces. The optical permittivity is from r²SCAN in VASP.", "check_against_measurements": {"summary": "This method failed its check, against internal photoemission from one group on 12 channels and photoemission from seven groups on silicon. Between channels, a change in the insulator's conduction edge over the channel's valence edge was 0.68 eV off (root mean square), where 0.5 was allowed and predicting no change gives 0.70. A change of insulator was 0.69 eV off for electrons, against 0.64, and 0.87 for holes, against 0.92. Without silica, both were about twice as far off as predicting no change. Against internal photoemission, the conduction edges of insulators other than silica lay 0.5 eV too low on silicon, on average, and 0.5 eV too high on germanium. Barriers for holes were 0.7 eV too high on average, and Al₂O₃'s and HfO₂'s on silicon 0.9 to 2.3 eV too high. Nine of the alloy channels weren't compared, SiGe among them. The channel's gap, which the barrier for electrons subtracts, is unchecked, as are the density, the permittivity and the bonds.", "properties": {}}, "caveats": ["By our own rule, a cell is partly crystallised if its cations' strongest Bragg peak is over half a perfect crystal's. Glassy ones have 0.15 to 0.4 of it, and some lie between.", "The hybrid's gaps of these glasses can miss those of real films by about 2 eV either way. Silica's is 9.9 eV against a measured 8.9 (Afanas'ev and Stesmans, 2000)."], "quench_ps": 13.8, "partly_crystallised": false, "density_g_cm3": 2.862, "optical_permittivity_zz": 3.1, "gap_ev": {"r2scan": 3.399, "hse06": 4.351, "dielectric_dependent_pbe0": 5.714, "dielectric_dependent_pbe0_with_vibrations": 5.394}, "cations": {"Al": {"anions_around": 4.0, "median_bond_angstrom": 1.77}, "Ca": {"anions_around": 5.1, "median_bond_angstrom": 2.339}}, "largest_force_left_ev_angstrom": 0.034, "structure_from_learned_potential": {"lattice_angstrom": [[11.726, 0.0, 0.0], [0.0, 11.726, 0.0], [0.0, 0.0, 11.726]], "sites_fractional": [["O", 0.7559, 0.6719, 0.1853], ["O", 0.5907, 0.0888, 0.134], ["O", 0.0228, 0.6591, 0.1504], ["Ca", 0.4127, 0.7099, 0.6866], ["O", 0.4119, 0.9727, 0.3341], ["O", 0.5224, 0.2914, 0.7296], ["Ca", 0.1128, 0.5083, 0.987], ["Ca", 0.7301, 0.8247, 0.5205], ["Ca", 0.8967, 0.8134, 0.2393], ["O", 0.1233, 0.9894, 0.4089], ["Ca", 0.9701, 0.4775, 0.2172], ["O", 0.8909, 0.8063, 0.4256], ["O", 0.8472, 0.1198, 0.0538], ["Ca", 0.8634, 0.7584, 0.7894], ["Ca", 0.0032, 0.1267, 0.271], ["O", 0.794, 0.3279, 0.499], ["Al", 0.4399, 0.169, 0.7071], ["Ca", 0.347, 0.8098, 0.0096], ["O", 0.0491, 0.088, 0.9343], ["O", 0.2971, 0.2319, 0.3586], ["Al", 0.2073, 0.3096, 0.1281], ["Ca", 0.8688, 0.6207, 0.0315], ["Ca", 0.0358, 0.965, 0.7916], ["Ca", 0.4501, 0.4741, 0.1221], ["O", 0.5077, 0.8581, 0.1132], ["O", 0.545, 0.2416, 0.3978], ["Ca", 0.8897, 0.4952, 0.7937], ["O", 0.6696, 0.547, 0.3943], ["O", 0.3283, 0.1705, 0.8091], ["O", 0.6537, 0.9961, 0.4828], ["Al", 0.6474, 0.6521, 0.2885], ["O", 0.906, 0.4346, 0.0286], ["O", 0.0746, 0.7808, 0.6097], ["O", 0.8371, 0.913, 0.6807], ["Ca", 0.9786, 0.938, 0.5373], ["O", 0.5131, 0.0393, 0.7162], ["Al", 0.7243, 0.037, 0.0769], ["O", 0.3881, 0.0118, 0.9831], ["O", 0.393, 0.4167, 0.4712], ["Al", 0.5197, 0.9881, 0.0419], ["O", 0.7393, 0.6706, 0.9051], ["O", 0.5854, 0.3511, 0.1644], ["O", 0.5273, 0.5771, 0.6303], ["Ca", 0.2077, 0.6388, 0.2185], ["Ca", 0.9216, 0.2291, 0.6361], ["Al", 0.6699, 0.2896, 0.7819], ["Al", 0.9141, 0.3418, 0.4087], ["O", 0.1549, 0.3199, 0.9803], ["Ca", 0.181, 0.1485, 0.511], ["O", 0.9909, 0.4737, 0.4112], ["Ca", 0.7463, 0.3117, 0.0795], ["O", 0.2114, 0.333, 0.6015], ["Ca", 0.4619, 0.9868, 0.521], ["Ca", 0.345, 0.9635, 0.7904], ["O", 0.6499, 0.9704, 0.9602], ["O", 0.5091, 0.6138, 0.2338], ["Ca", 0.6649, 0.1753, 0.5317], ["Ca", 0.2347, 0.0015, 0.255], ["O", 0.9254, 0.8882, 0.9441], ["O", 0.4603, 0.4739, 0.9231], ["Ca", 0.1874, 0.3948, 0.4207], ["Ca", 0.2169, 0.8267, 0.4843], ["Ca", 0.2294, 0.125, 0.9863], ["Al", 0.9556, 0.0113, 0.0263], ["O", 0.6565, 0.2517, 0.9243], ["O", 0.3931, 0.1691, 0.5654], ["O", 0.0128, 0.233, 0.4384], ["O", 0.1964, 0.8613, 0.8741], ["Ca", 0.1557, 0.2606, 0.7609], ["O", 0.1641, 0.4361, 0.1988], ["Al", 0.3645, 0.5859, 0.8991], ["Ca", 0.6043, 0.5688, 0.8236], ["O", 0.2893, 0.5742, 0.7686], ["Ca", 0.3753, 0.4285, 0.6607], ["O", 0.3535, 0.2919, 0.0966], ["O", 0.9805, 0.3328, 0.7803], ["O", 0.8596, 0.3213, 0.267], ["Ca", 0.6978, 0.0143, 0.7738], ["Ca", 0.9704, 0.2638, 0.9548], ["O", 0.1544, 0.1726, 0.1653], ["O", 0.8374, 0.6232, 0.6456], ["Ca", 0.4193, 0.789, 0.2728], ["O", 0.2793, 0.61, 0.021], ["Ca", 0.6118, 0.9565, 0.2984], ["O", 0.7583, 0.9271, 0.1695], ["O", 0.3438, 0.869, 0.619], ["O", 0.717, 0.4276, 0.7588], ["O", 0.0656, 0.0962, 0.6599], ["O", 0.2963, 0.6769, 0.3904], ["Ca", 0.4678, 0.5822, 0.4334], ["Ca", 0.9617, 0.6498, 0.5092], ["Ca", 0.4623, 0.2031, 0.2264], ["Ca", 0.1478, 0.7063, 0.7673], ["O", 0.0089, 0.6365, 0.8785], ["Al", 0.4069, 0.2693, 0.4519], ["Ca", 0.6721, 0.3701, 0.3306], ["O", 0.6041, 0.7745, 0.3695], ["O", 0.4512, 0.7093, 0.873], ["Ca", 0.707, 0.5006, 0.5774], ["Ca", 0.6681, 0.784, 0.0449], ["Ca", 0.0884, 0.8072, 0.0377], ["O", 0.7454, 0.1844, 0.7059], ["Ca", 0.4684, 0.2814, 0.9383], ["O", 0.2452, 0.8218, 0.1684], ["O", 0.0157, 0.9604, 0.1534]]}, "structure_after_r2scan": {"lattice_angstrom": [[11.602, -0.094, -0.168], [-0.094, 11.699, -0.099], [-0.168, -0.099, 11.771]], "sites_fractional": [["O", 0.7382, 0.6918, 0.1768], ["O", 0.599, 0.0974, 0.1324], ["O", 0.0178, 0.6545, 0.1551], ["Ca", 0.4321, 0.7186, 0.7058], ["O", 0.4082, 0.9892, 0.3291], ["O", 0.5218, 0.2978, 0.7571], ["Ca", 0.1097, 0.5029, 0.9898], ["Ca", 0.7239, 0.8273, 0.5217], ["Ca", 0.8948, 0.8188, 0.2407], ["O", 0.1234, 0.9735, 0.4159], ["Ca", 0.981, 0.4703, 0.218], ["O", 0.8834, 0.8007, 0.4253], ["O", 0.8636, 0.1168, 0.0514], ["Ca", 0.8603, 0.7556, 0.789], ["Ca", 0.9588, 0.1262, 0.2491], ["O", 0.7852, 0.3338, 0.4895], ["Al", 0.4464, 0.1723, 0.7163], ["Ca", 0.344, 0.8166, 0.0118], ["O", 0.0604, 0.0868, 0.9236], ["O", 0.2905, 0.2393, 0.3675], ["Al", 0.2033, 0.303, 0.1328], ["Ca", 0.8605, 0.6167, 0.0368], ["Ca", 0.0414, 0.9585, 0.7809], ["Ca", 0.4338, 0.4679, 0.1303], ["O", 0.5107, 0.8653, 0.1233], ["O", 0.5386, 0.2525, 0.3806], ["Ca", 0.8939, 0.4954, 0.7924], ["O", 0.6661, 0.5551, 0.3864], ["O", 0.3213, 0.1617, 0.7982], ["O", 0.6489, 0.9999, 0.4829], ["Al", 0.6365, 0.6609, 0.2835], ["O", 0.9136, 0.4327, 0.0292], ["O", 0.0705, 0.7854, 0.618], ["O", 0.829, 0.9096, 0.6806], ["Ca", 0.9722, 0.9398, 0.5327], ["O", 0.5158, 0.0404, 0.7262], ["Al", 0.738, 0.0396, 0.0906], ["O", 0.3984, 0.0127, 0.9794], ["O", 0.3979, 0.4266, 0.4779], ["Al", 0.5301, 0.989, 0.0447], ["O", 0.7384, 0.6568, 0.8984], ["O", 0.5946, 0.3701, 0.134], ["O", 0.5355, 0.5845, 0.6359], ["Ca", 0.2086, 0.6405, 0.2173], ["Ca", 0.9145, 0.2284, 0.6291], ["Al", 0.6764, 0.2859, 0.7802], ["Al", 0.9075, 0.3361, 0.4044], ["O", 0.1564, 0.3185, 0.9839], ["Ca", 0.1638, 0.1516, 0.4952], ["O", 0.9951, 0.4638, 0.4105], ["Ca", 0.7615, 0.3116, 0.0792], ["O", 0.2118, 0.3334, 0.5983], ["Ca", 0.46, 0.9912, 0.5216], ["Ca", 0.3446, 0.9662, 0.7889], ["O", 0.665, 0.9577, 0.9769], ["O", 0.4942, 0.6194, 0.2309], ["Ca", 0.6541, 0.1826, 0.5221], ["Ca", 0.1984, 0.9904, 0.247], ["O", 0.9321, 0.8877, 0.9314], ["O", 0.4553, 0.4705, 0.9348], ["Ca", 0.1982, 0.4094, 0.4237], ["Ca", 0.2142, 0.8215, 0.4954], ["Ca", 0.2426, 0.1331, 0.9806], ["Al", 0.9708, 0.0093, 0.0151], ["O", 0.6854, 0.2414, 0.9196], ["O", 0.4271, 0.1849, 0.5679], ["O", 0.9858, 0.2123, 0.4328], ["O", 0.202, 0.8548, 0.8708], ["Ca", 0.1537, 0.2525, 0.7522], ["O", 0.1758, 0.4373, 0.1996], ["Al", 0.3682, 0.5872, 0.9083], ["Ca", 0.6026, 0.544, 0.8238], ["O", 0.3032, 0.5822, 0.7698], ["Ca", 0.3763, 0.4283, 0.6672], ["O", 0.3505, 0.2724, 0.1043], ["O", 0.9822, 0.3321, 0.7763], ["O", 0.8552, 0.3193, 0.2597], ["Ca", 0.7046, 0.0202, 0.784], ["Ca", 0.9729, 0.2589, 0.9468], ["O", 0.135, 0.1733, 0.1691], ["O", 0.8472, 0.6169, 0.6449], ["Ca", 0.4114, 0.8008, 0.2755], ["O", 0.273, 0.6149, 0.0183], ["Ca", 0.617, 0.9588, 0.3001], ["O", 0.7889, 0.9798, 0.2163], ["O", 0.3544, 0.8642, 0.6206], ["O", 0.7228, 0.4224, 0.7493], ["O", 0.0603, 0.0963, 0.6525], ["O", 0.2894, 0.6771, 0.3921], ["Ca", 0.4669, 0.5961, 0.4392], ["Ca", 0.9615, 0.6486, 0.5071], ["Ca", 0.4346, 0.1653, 0.2414], ["Ca", 0.1485, 0.6982, 0.7676], ["O", 0.0103, 0.6383, 0.8856], ["Al", 0.4101, 0.2798, 0.4525], ["Ca", 0.6645, 0.3777, 0.314], ["O", 0.5933, 0.7786, 0.3721], ["O", 0.4672, 0.7074, 0.8968], ["Ca", 0.7082, 0.5026, 0.5716], ["Ca", 0.6291, 0.7562, 0.0208], ["Ca", 0.0837, 0.792, 0.0268], ["O", 0.7404, 0.1827, 0.6947], ["Ca", 0.5013, 0.2821, 0.9705], ["O", 0.2426, 0.8203, 0.1651], ["O", 0.0241, 0.9511, 0.1424]]}, "run_times": ["r²SCAN and HSE06 on the channel's crystal in our DFT code (8 atoms): 40 s on 16 vCPUs (AMD EPYC).", "melt and quench of the insulator on the channel with PET-MAD, 10 runs (230 atoms): 510 to 1,354 s each on 16 vCPUs (AMD EPYC, Intel Xeon).", "r²SCAN relaxation of the stack in our DFT code, 10 runs (230 atoms): 364 to 640 s each on 16 vCPUs (Intel Xeon).", "melt, quench and vibrations of the glass with PET-MAD, on its energy's gradient, 6 runs (105 atoms): 3,634 to 4,591 s each on 4 vCPUs (AMD EPYC).", "r²SCAN relaxation of the glass in our DFT code, 6 runs (105 atoms): 184 to 454 s each on 16 vCPUs (AMD EPYC, Intel Xeon).", "levels of the glass in our DFT code, once with HSE06 and twice with dielectric-dependent PBE0, 6 runs (105 atoms): 200 to 403 s each on 16 vCPUs (AMD EPYC, Intel Xeon)."]}